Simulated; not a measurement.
{"formula": "SrFeZnGa2", "space_group": "P4/mmm", "property": "magnetic ground state among collinear orders", "method": {"name": "r²SCAN", "program": "dft", "known_error": "On metals of V to Ni other than oxides and halides in our tests, it told rightly whether a magnet has a net moment or is an antiferromagnet in 82 of 96, made strong magnets' net moments 14% too large on average, and gave moments to 13 of 22 that have no magnetic order. Its competing phases and elements may have used any of our builds. Put on one zero, their energies agreed within 0.13 meV per atom in nine of ten, but about one magnetic run in fifty ended in another state."}, "notes": ["The moments are spins alone, and a site's is that within a sphere whose radius is about 0.4 of its atom's shortest bond.", "r²SCAN puts the magnetic metals Cr, Fe and Co too low in energy beside many of their compounds, so one that has been made can seem unstable, most of all where that element is among its competing phases.", "Plain r²SCAN's moments in the antiferromagnetic metals that we tested were about right where the measured ones are large, but 1 to 2 μB too high where those are about 2 μB or less. Plain r²SCAN also gives moments, small or large, to many metals that have no magnetic order."], "caution": "Some of these results are doubtful; see the notes after them.", "structure": {"cell": {"a": 4.631, "c": 4.762}, "sites": [["Sr", "1a", 0, 0, 0], ["Fe", "1d", 0.5, 0.5, 0.5], ["Zn", "1c", 0.5, 0.5, 0], ["Ga", "2e", 0, 0.5, 0.5]], "relaxed_in": "r²SCAN", "starting_structure": "a calculated one from the Alexandria database"}, "values": {"magnetic_order": "antiferromagnetic", "kind_of_order_is_decided_in_this_method": true, "net_moment_μB_per_formula_unit": 0.0, "site_moments_μB": {"Fe": [2.0, -2.0]}, "list_of_orders": [{"order": "the ground state's order (spins opposed in all of the Fe–Fe pairs at 4.64 Å and all at 4.75 Å)", "energy_meV_per_magnetic_atom": -305}, {"order": "spins opposed in all of the Fe–Fe pairs at 4.64 Å and none at 4.75 Å", "energy_meV_per_magnetic_atom": -188}, {"order": "spins opposed in half of the Fe–Fe pairs at 4.64 Å and all at 4.75 Å", "energy_meV_per_magnetic_atom": -143}, {"order": "spins opposed in half of the Fe–Fe pairs at 4.64 Å and none at 4.75 Å", "energy_meV_per_magnetic_atom": -63}, {"order": "parallel spins", "energy_meV_per_magnetic_atom": 0}]}, "ground_state": {"method": "r²SCAN", "program": "dft", "energy_above_hull_meV_per_atom": 146}, "notes_on_the_results": {"notes": ["By their coarse meshes of k-points, the list's energies can be several meV off.", "Spins are opposed in all of the Fe–Fe pairs at 4.63 Å and in all at 4.76 Å. The spins form alternating (111) layers, 2.7 Å apart.", "This is the lowest state found from 11 collinear starts. The list's distances and energies, per Fe, are from rougher runs with fewer k-points, on the structure relaxed from parallel spins. With the two compared states relaxed and with the full k-points, this state lies 311 meV per Fe below parallel spins. The list leaves out further states, from +3.8 up."]}}